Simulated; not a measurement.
{"formula": "SnTe", "space_group": "Fm-3m", "property": "the elastic constants, and the bulk, shear and Young's moduli", "method": {"name": "small strains, starting from the crystal as relaxed in OFR2", "program": "VASP 6.6.1", "run_in": "OFR2", "as_run": ["VASP strained the relaxed crystal, in OFR2."], "in_general": "The cell is strained slightly along each independent direction, its atoms are relaxed, and the elastic constants are read from the stresses, in the ground state's own method and magnetic order. The moduli are Hill's means for a dense polycrystal at 0 K. They say how a perfect crystal gives at first, and nothing of when it yields or breaks. Our DFT code, VASP or ABINIT gives the forces and stresses, and our own scripts fit the constants to them. Outside our DFT code they also relax the atoms, and they correct VASP's stress for its cutoff."}, "notes": ["VASP strained the relaxed crystal, in OFR2."], "caution": "Some of these results are doubtful; see the notes after them.", "structure": {"cell": {"a": 6.292}, "sites": [["Sn", "4a", 0, 0, 0], ["Te", "4b", 0.5, 0.5, 0.5]], "relaxed_in": "OFR2", "starting_structure": "a measured one from the Crystallography Open Database"}, "values": {"bulk_modulus_in_GPa": 49, "shear_modulus_in_GPa": 32, "Young's_modulus_in_GPa": 78}, "notes_on_the_results": {"notes": ["Elastic constants in GPa (atoms relaxed under strains of about 1%): C₁₁ = 139, C₁₂ = 3.9, C₄₄ = 18.0.", "A polycrystal, by Hill's mean: bulk modulus 49.0 GPa, shear modulus 31.6 GPa, Young's modulus 78.1 GPa, Poisson's ratio 0.23. The crystal is so anisotropic that the mean is only a rough guide, since Reuss's and Voigt's bounds put the shear modulus between 25.4 and 37.8 GPa."]}, "run_times": {"this_calculation": ["The learned potential PET-OMat, finite-difference Hessian to precondition DFT's relaxation, 2 runs (2 atoms): 1 s each on 4 vCPUs (Intel Xeon).", "VASP, OFR2 relaxation in a fixed cell for the elastic constants, 2 runs (2 atoms, 9×9×9 k-mesh, 1 step): 58 to 63 s each on 16 vCPUs (AMD EPYC).", "Together these used 32 vCPU-minutes."]}}